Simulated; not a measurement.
{"formula": "Sn2Sb2Te5", "space_group": "P-3m1", "property": "Seebeck coefficient against doping and temperature", "of": {"carriers": "electrons"}, "method": {"name": "Boltzmann equation at a constant relaxation time, on r²SCAN's bands with spin–orbit coupling and without rVV10", "program": "The DFT code and BoltzTraP2 26.3.1", "known_error": "In our tests on six undoped semimetals at 300 K, it had the wrong sign in four, and missed the measured coefficients by 9 to 177 μV/K. In later tests with the DFT code on ScAs and WSi₂, whose bands overlap by over 1 eV, it had the right signs, and missed their small coefficients by up to 7 μV/K. In our tests on 18 doped crystals with gaps under 1 eV in r²SCAN, it missed 76 measured coefficients by 24 μV/K in the median, and nine in ten by under 100. Our checks add no k-points between the lines that a note describes, so a value can occasionally be off by several times what they show, above all where many bands cross near an edge, as in a supercell."}, "notes": ["The undoped values hang on the gap, and the coefficient above all on the assumption that electrons and holes have the same relaxation time.", "Each mass is that of one parabolic band with as many electrons and the same conductivity or Seebeck coefficient. Those are of the electrons alone, and count the undoped crystal's own among them.", "The values without an axis are for grains of all orientations side by side.", "While one sign of carrier conducts, the coefficient depends on how the relaxation time changes with energy, and not on its length. The second set of values has scattering in proportion to the density of states, which in doped crystals missed measurements by more, nearly always falling short, and sometimes had the wrong sign.", "Doping only moves the Fermi level in the static crystal's bands, which is crude at 10²¹ per cm³. Phonon drag and polarons are left out, and whether the crystal can be so doped or so heated isn't calculated.", "The remaining notes are on the crystal's structure and ground state.", "Without spin–orbit coupling, a narrow gap in r²SCAN+rVV10 of a compound of Sb, Te, Hg or Tl can be too wide as well as too narrow.", "With spin–orbit coupling a gap in r²SCAN+rVV10 is usually too narrow, so it needn't be nearer the real one than the gap without."], "caution": "Some of these results are doubtful; see the notes after them.", "structure": {"cell": {"a": 4.369, "c": 17.587}, "sites": [["Sn", "2d", "1/3", "2/3", 0.1076], ["Sb", "2c", 0, 0, 0.3246], ["Te", "1a", 0, 0, 0], ["Te", "2d", "1/3", "2/3", 0.4179], ["Te", "2d", "1/3", "2/3", 0.7872]], "relaxed_in": "r²SCAN+rVV10", "starting_structure": "a calculated one, made by putting other elements into a structure from the Materials Project or the Crystallography Open Database and relaxing it with the learned potential PET-OMat"}, "values": {"net_doping_per_cm3": [1e+18, 1e+19, 1e+20, 1e+21], "seebeck_coefficient_microvolt_per_K": {"300 K": [-92, -161, -65, -54], "600 K": [144, 16, -136, -98], "900 K": [115, 83, -142, -130]}, "seebeck_coefficient_with_scattering_by_density_of_states_microvolt_per_K": {"300 K": [-6, 3, -40, 8], "600 K": [22, 10, -38, 1], "900 K": [18, 14, -24, -8]}, "seebeck_coefficient_by_axis_microvolt_per_K": {"a": {"300 K": [-105, -163, -65, -48], "600 K": [106, -18, -132, -87], "900 K": [83, 51, -143, -116]}, "c": {"300 K": [66, -142, -64, -81], "600 K": [335, 256, -200, null], "900 K": [246, 224, null, null]}}, "conductivity_over_relaxation_time_1e18_per_ohm_m_s": {"300 K": [0.25, 1.1, 6.0, 62], "600 K": [1.9, 1.8, 6.0, 58], "900 K": [5.4, 5.2, 7.0, 53]}, "conductivity_over_relaxation_time_by_axis_1e18_per_ohm_m_s": {"a": {"300 K": [0.35, 1.5, 8.6, 76], "600 K": [2.3, 2.4, 8.5, 70], "900 K": [6.5, 6.4, 9.3, 63]}, "c": {"300 K": [0.059, 0.21, 0.74, 35], "600 K": [0.93, 0.66, 1.1, null], "900 K": [3.2, 2.9, 2.5, null]}}, "undoped_seebeck_coefficient_microvolt_per_K": {"300 K": 103, "600 K": 157, "900 K": 118}, "undoped_seebeck_coefficient_with_scattering_by_density_of_states_microvolt_per_K": {"300 K": 31, "600 K": 23, "900 K": 19}, "undoped_seebeck_coefficient_by_axis_microvolt_per_K": {"a": {"300 K": 80, "600 K": 120, "900 K": 86}, "c": {"300 K": 308, "600 K": 339, "900 K": 248}}, "undoped_conductivity_over_relaxation_time_1e18_per_ohm_m_s": {"300 K": 0.23, "600 K": 1.9, "900 K": 5.4}, "undoped_conductivity_over_relaxation_time_by_axis_1e18_per_ohm_m_s": {"a": {"300 K": 0.31, "600 K": 2.4, "900 K": 6.6}, "c": {"300 K": 0.07, "600 K": 0.97, "900 K": 3.2}}, "undoped_carriers_of_each_sign_per_cm3": {"300 K": 5.9e+17, "600 K": 8.5e+18, "900 K": 3.1e+19}, "fermi_level_above_the_conduction_band_bottom_eV": {"300 K": [0.0, 0.07, 0.19, 0.49], "600 K": [0.0, 0.03, 0.17, 0.46], "900 K": [0.01, 0.03, 0.13, 0.43]}, "conductivity_mass_in_electron_masses": {"300 K": [0.19, 0.27, 0.47, 0.45], "600 K": [0.36, 0.37, 0.47, 0.49], "900 K": [0.45, 0.45, 0.48, 0.53]}, "seebeck_mass_in_electron_masses": {"300 K": [0.21, 0.33, 0.48, 1.8], "600 K": [0.43, 0.45, 0.61, 1.8], "900 K": [0.7, 0.71, 0.86, 1.7]}, "highest_power_factor_over_relaxation_time_1e10_W_per_m_K2_s": {"300 K": 18, "600 K": null, "900 K": null}, "doping_at_that_power_factor_per_cm3": {"300 K": 1e+21, "600 K": null, "900 K": null}, "seebeck_coefficient_at_that_power_factor_microvolt_per_K": {"300 K": -54, "600 K": null, "900 K": null}, "with_a_coefficient_of_at_least_100_microvolt_per_K": {"highest_power_factor_over_relaxation_time_1e10_W_per_m_K2_s": {"300 K": 3.3, "600 K": null}, "doping_at_that_power_factor_per_cm3": {"300 K": 3e+19, "600 K": null}, "seebeck_coefficient_at_that_power_factor_microvolt_per_K": {"300 K": -123, "600 K": null}}, "gap_of_these_bands_eV": 0.03}, "ground_state": {"method": "r²SCAN+rVV10", "program": "dft", "energy_above_hull_meV_per_atom": 2, "magnetic_order": "none"}, "notes_on_the_results": {"notes": ["The undoped crystal's own electrons and holes change the coefficient by 10 μV/K or more up to 10¹⁸ per cm³ at 300 K, up to 10¹⁹ at 600 K and up to 10²⁰ at 900 K, and the second set's often at heavier doping and lower temperature too. Those values, of which some even have their sign reversed, hang on the gap, and on giving electrons and holes the same relaxation time. r²SCAN usually makes a gap too narrow. HSE06 gives these bands a gap of 0.15 eV.", "The bands have a gap of 0.03 eV, against a gap of 0.32 eV without spin–orbit coupling. A narrow gap or an overlap can change much with the method, and these results with it.", "The sums count the calculated bands' states within 1.2 eV of the band edges, with BoltzTraP2's limit on the Fermi function's argument (fd._FD_XMAX) set to 60. For the second set, our script finds the mean squared velocity at each energy in bins of 0.005 meV, on up to eight randomly shifted k-meshes.", "BoltzTraP2 interpolated the bands from 1,742 k-points that symmetry leaves distinct, and misses further points near the edges by about 1 meV. The crystal's lattice planes lie up to 17.6 Å apart, so each k-point near a band edge was put on a line of 16 across the zone, at right angles to those planes. As a check, the sums were repeated with lines of half as many, and with a Fourier series that is smoother from one line to the next, and on a coarser mesh of the interpolated bands, each time with other random shifts. That changes the given tables of Seebeck coefficients and conductivities by 5% or less, with a coefficient's size taken as at least 86 μV/K and at most 500. Any that it changes by over 5%, or doesn't give, is null, as is an axis's coefficient wherever its conductivity is. So is any mass or power factor that rests on one, or itself changes by over 10%, or whose best doping isn't settled.", "The highest power factor is sought among the dopings of 10¹⁷ to 10²¹ per cm³ that give the coefficient the carriers' own sign, and leave the Fermi level within 0.5 eV of the gap. At 300 K it is still rising at one of those limits. At 300 K its coefficient is under 100 μV/K in size, so the carriers' own conduction of heat would leave a poor thermoelectric."]}, "run_times": {"this_property": ["r²SCAN single point, 2 runs (9 atoms): 7 s (36 k-points) and 11 s (225 k-points) on 4 vCPUs (AMD EPYC).", "r²SCAN single point with band energies, 4 runs (9 atoms, 98 k-points): from 10 s (bands at 14 k-points) to 19 s (bands at 72 k-points) on 4 vCPUs (AMD EPYC), summing to 56 s.", "r²SCAN+SOC single point with band energies, 4 runs (9 atoms, 98 k-points): from 14 s (bands at 27 k-points) to 34 s (bands at 97 k-points) on 16 vCPUs (AMD EPYC), summing to 99 s.", "r²SCAN+SOC single point with band energies, 7 runs (9 atoms, 98 k-points): from 75 s (bands at 219 k-points) to 3.5 min (bands at 218 k-points) on 16 vCPUs (Intel Xeon), summing to 16 min.", "BoltzTraP2, band interpolation and Boltzmann transport, 4 runs (9 atoms, 10 bands): from 57 s (878 irreducible k-points) to 1.8 min (1,742 irreducible k-points) on 4 vCPUs (AMD EPYC), summing to 5.7 min.", "Together these used 5.0 vCPU-hours."]}}